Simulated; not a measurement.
{"reaction": "[Ru(NH₂OH)(H₂O)₅]³⁺ + e⁻ ⇌ [Ru(NH₂OH)(H₂O)₅]²⁺", "what": "Reduction of Ru(III) with 1 × hydroxylamine, at a net charge of +3, to Ru(II), with no proton", "ligand": {"name": "hydroxylamine", "as_a_neutral_molecule": "NH₂OH", "SMILES_without_its_movable_protons,_and_with_its_donors_numbered": "[NH2:1][O-:2]"}, "about": "An equilibrium in water at 25 °C and infinite dilution, of the sort that decides what wet etches, cleans and polishes dissolve and keep in solution. A complex here has one central atom, and is given in its lowest form found, with whatever number of bound waters that has. Ions and ligands are crossed to fill series, so many of these species would really precipitate, polymerise or react further, or form too slowly to be seen, and none of that is considered.", "series": ["Reduction of M(III) with 1 × hydroxylamine, at a net charge of +3, to M(II), with no proton", "Reduction of Ru(III) with 1 × L, at a net charge of +3, to Ru(II), with no proton", "Reduction of Ru(III) with n × hydroxylamine, at a net charge of +3, to Ru(II), with no proton", "Reduction of Ru(III) with 1 × hydroxylamine, at a net charge of q, to Ru(II), with no proton"], "method": {"solvent": "There are two models of the water, both inside a continuum. The fuller one gives each solute 12 explicit outer waters, beyond any that are bound to its centre. The other has no outer waters. The continuum has no hydrogen bonds, and hydrates small or highly charged ions too weakly, so without outer waters a reaction that neutralises charge is often too favourable by many powers of ten.", "structures": "The learned potential OrbMol-v2, with a cheap continuum and corrections from DFT, searched the number of bound waters, the donors, the protons' places, the shape and the conformation. The lowest forms were then relaxed in B3LYP-D4 by PySCF, in C-PCM water with SMD's radii, with def2-SVP on H to F, def2-TZVP on heavier atoms (less the main groups' f functions), and diffuse functions on N, chalcogens and halogens. They were ranked by their free energy in ωB97M-V, the main method, less 8 kJ/mol for each bound water, which is our estimate of its gain from outer waters. The lowest was given outer waters, as were any close second and any likely form with one or two more bound waters, which may last only among outer ones. The lowest of those was then taken, by that method and the potential's vibrations, or by DFT's own where those were in doubt. It's used in every method. The model with no outer waters uses the form from which that cluster was begun, which needn't be its own lowest. Except under its clusters, a species is described below as it is with no outer waters.", "outer_waters": "The learned potential searched about 250 arrangements of the outer waters on that form, and B3LYP-D4 relaxed the whole of the likeliest cluster in which the solute keeps its protons and ligands. Its vibrations are from one-sided differences of DFT's forces, less the potential's estimate of their anharmonic error. A solute X has the chemical potential of X(H₂O)₁₂, less that of (H₂O)₁₂ at a twelfth of the liquid's concentration. One minimum so stands for the liquid's many arrangements. Bound waters may come off as it relaxes, which leaves more than 12 outer ones, and those further ones are subtracted at water's own chemical potential. The solute's conformation isn't searched again among the waters, so it may keep an inner hydrogen bond that they would really open. A free ligand, or an ion with only water's ligands, usually has the mean of two or three independent searches. Any CCSD(T) value with outer waters is ωB97M-V's, plus what CCSD(T) changes in the reaction without them, in which each proton is for this counted as H₃O⁺ less H₂O. There is none if a species has another form among the waters.", "free_energies": "All methods share the terms for nuclear motion: a rigid rotor with B3LYP-D4's unscaled harmonic vibrations, from differences of its forces, with Grimme's free-rotor entropy for modes under about 100 cm⁻¹. Small imaginary wavenumbers, which waters' nearly free turns often give, count as real. The terms include the spin's multiplicity and the symmetry number, which for a complex and its clusters is that of its donors on the nearest ideal polyhedron, halved if it's chiral and its ligand isn't. A linear complex has the whole molecule's, if that is larger. Other forms, conformers and orbital degeneracy aren't counted. Solutes are at 1 mol/L, and water is the pure liquid.", "energies": "Final energies are single points by PySCF, in the def2-TZVPD basis with density fitting, in SMD's continuum of water at 25 °C, with SMD18's radii for Br and I and at least 2 Å for each metal. Elements past Kr have def2's scalar-relativistic core potentials, and there is no other relativity, no spin–orbit coupling and no counterpoise correction. The second continuum is C-PCM, with 1.2 times the van der Waals radii (1.32 Å for H, and at least 2.4 Å for metals) and no surface tensions. The values in a vacuum are on the same structures. There most ions with two or more negative charges don't bind their last electrons, which only the basis holds in. Open shells are unrestricted. Several fillings of the centre's open shell were tried where its levels lie close. ", "water": "With outer waters, a water molecule's chemical potential is the step from (H₂O)₁₂ to (H₂O)₁₃, by the means of about 16 searches of each. Without them, it's that of one molecule in the continuum, at 55.34 mol/L.", "protons": "With outer waters, the proton's chemical potential is calculated, as the step from (H₂O)₁₂ to H⁺(H₂O)₁₂. Without them it isn't calculated: its hydration free energy is −1112.5 kJ/mol, which Tissandier and colleagues derived from measurements (as given by Kelly, Cramer and Truhlar, J. Phys. Chem. B 111, 408).", "electrons": "The electron is at the standard hydrogen electrode, with H₂ gas at 1 bar calculated in the same method.", "properties": "Charges, spins and Wiberg's bond orders are of ωB97M-V's orbitals in SMD, in intrinsic atomic orbitals that are built on the free atoms' Hartree–Fock orbitals. The frontier levels are that calculation's too, where the lowest empty one is often a diffuse state, and the dipole is about the centre of mass.", "tests": "Of 464 species that were searched again with twice the starts, 13 came out over 14 kJ/mol lower with outer waters, which is 2.5 powers of ten in a constant, and 13 as much higher. The largest fall was 25 kJ/mol. Of 925 searches of outer waters on ions that had several, 1 ended over 25 kJ/mol above their middle one, or the lower of two. Such a stray is left out, but wouldn't be noticed in a complex with a ligand, which nearly always has only one. In 189 reactions with no outer waters, ωB97M-V/def2-QZVPPD was 2.9 kJ/mol from the main method on average (4.2% of their free energies' mean size). In 189 reactions with no outer waters, ωB97M-V by Psi4 was 0.9 kJ/mol from the main method on average (1.3% of their free energies' mean size).", "runs": "The runs below include those on rival forms, whose warnings needn't apply to the forms that are used."}, "results": [{"model": "with 12 outer waters", "equation": "[Ru(NH₂OH)(H₂O)₅]³⁺ + e⁻ ⇌ [Ru(NH₂OH)(H₂O)₅]²⁺", "known_error": "Against 76 potentials that were measured, or follow from measured constants, ωB97M-V's values with 12 outer waters were 0.20 V off on average (34% of their mean size), with a mean error of +0.12. The other methods' average misses were: PBE0-D3(BJ) 0.19, r²SCAN-D4 0.31, CCSD(T) 0.08 (on 12). Between like-charged cases that differ only in the ion or the ligand, the 104 changes were off by 35% of their measured mean size, and 96% of the 83 of 0.2 V or more had the right sign. Within one oxidation state, the 46 changes were off by 14% of their measured mean size, and 100% of the 35 of 0.2 V or more had the right sign. The check of ωB97M-V, whose marks were 0.3 V, 50% and 85%, was passed. For the 11 with this case's charges, the mean error was +0.10, with a standard deviation of 0.11. For the 5 with this ion, the mean error was +0.05, with a standard deviation of 0.07. Too few have this ligand to give an error for those.", "scatter": "Independent searches of one solute's outer waters scatter by about 6 kJ/mol, which here is a standard deviation of about 0.08 in the value.", "standard potential against the hydrogen electrode, in V": {"ωB97M-V": 0.43, "PBE0-D3(BJ)": 0.26, "r²SCAN-D4": -0.03}, "agreement": "The 3 methods differ in sign, and span 0.46, or 107% of ωB97M-V's value. They share the structures and the model of the water, whose errors aren't in that spread."}, {"model": "with no outer waters", "equation": "[Ru(NH₂OH)(H₂O)₅]³⁺ + e⁻ ⇌ [Ru(NH₂OH)(H₂O)₅]²⁺", "known_error": "Against 76 potentials that were measured, or follow from measured constants, ωB97M-V's values with no outer waters were 0.47 V off on average (83% of their mean size), with a mean error of +0.43. The other methods' average misses were: PBE0-D3(BJ) 0.36, r²SCAN-D4 0.27, LC-ωPBE-D3(BJ) 0.44, CCSD(T) 0.29 (on 12). Between like-charged cases that differ only in the ion or the ligand, the 104 changes were off by 29% of their measured mean size, and 99% of the 83 of 0.2 V or more had the right sign. Within one oxidation state, the 46 changes were off by 18% of their measured mean size, and 100% of the 35 of 0.2 V or more had the right sign. The check of ωB97M-V, whose marks were 0.3 V, 50% and 85%, was missed. For the 11 with this case's charges, the mean error was +0.71, with a standard deviation of 0.29. For the 5 with this ion, the mean error was +0.47, with a standard deviation of 0.24. Too few have this ligand to give an error for those.", "standard potential against the hydrogen electrode, in V": {"ωB97M-V": 1.08, "PBE0-D3(BJ)": 0.76, "r²SCAN-D4": 0.5, "LC-ωPBE-D3(BJ)": 0.75}, "agreement": "The 4 methods agree in sign, and span 0.58, or 54% of ωB97M-V's value. They share the structures and the model of the water, whose errors aren't in that spread.", "in_another_continuum": {"ωB97M-V in C-PCM": 1.68}}], "free_energy's_parts_kJ_per_mol, with H₂ as the reductant": {"ωB97M-V energy in a vacuum": -11.8, "ωB97M-V SMD solvation": 1051.2, "the protons' cited hydration": -1112.5, "B3LYP-D4 nuclear motion, with spin and symmetry": -31.6, "total with no outer waters": -104.7, "ωB97M-V change to the model with outer waters": 62.9, "total with 12 outer waters": -41.8}, "species": [{"species": "[Ru(NH₂OH)(H₂O)₅]³⁺", "spin": "doublet", "spins_tried": ["doublet"], "ωB97M-V_⟨S²⟩": 0.752, "coordination_number": 6, "shape": "octahedral", "opposite_each_other": ["H₂O and H₂O", "H₂O and H₂O", "H₂O and amine N of NH₂OH"], "bonds_to_the_centre": [{"donor": "amine N of NH₂OH", "B3LYP-D4_lengths_Å": [2.067], "ωB97M-V_bond_orders": [0.48]}, {"donor": "H₂O", "B3LYP-D4_lengths_Å": [2.028, 2.029, 2.034, 2.035, 2.126], "ωB97M-V_bond_orders": [0.41, 0.41, 0.41, 0.41, 0.29]}], "ωB97M-V_charges_e": {"Ru": 1.4, "NH₂OH": 0.35, "H₂O, on average": 0.25}, "ωB97M-V_spin_on_the_centre": 0.92, "the_ligands'_movable_protons_are_on": {"O on N": 1}, "most_positive_proton": {"on": "O", "ωB97M-V_charge_e": 0.459, "B3LYP-D4_bond_length_Å": 0.975}, "ωB97M-V_levels_eV": {"highest filled": -10.855, "lowest empty": -1.808}, "ωB97M-V_dipole_D": 2.97, "ωB97M-V_SMD_solvation_energy_kJ_per_mol": -1930.7, "B3LYP-D4_zero_point_energy_kJ_per_mol": 455.4, "symmetry_number": 4, "searched": {"relaxations by the learned potential": 704, "constitutions ranked by DFT": 34, "forms that DFT began to relax": 18}, "other_forms": [{"form": "[Ru(NH₂OH)(H₂O)₅]³⁺", "spin": "doublet", "shape": "octahedral", "donors": {"O on N of NH₂OH": 1, "H₂O": 5}, "the_ligands'_movable_protons_are_on": {"amine N": 1}, "free_energy_above_it_with_no_outer_waters_kJ_per_mol": {"ωB97M-V": 0.5, "PBE0-D3(BJ)": 0.6, "r²SCAN-D4": -4.8, "LC-ωPBE-D3(BJ)": 3.8}}], "B3LYP-D4_harmonic_wavenumbers_cm⁻¹": "49 85 116 147 159 171 176 188 195 200 210 237 248 268 286 293 306 390 414 433 437 464 502 510 525 534 552 607 754 803 812 822 860 884 1008 1289 1331 1422 1574 1582 1598 1608 1629 1639 3395 3468 3666 3675 3687 3692 3693 3714 3754 3756 3764 3767 3786", "B3LYP-D4_atoms_Å": "Ru 0.000 0.000 0.000; N -1.686 0.801 -0.888; O -2.732 0.847 0.060; H -1.997 0.234 -1.690; H -1.515 1.757 -1.232; O 1.735 -0.819 0.916; O -1.152 -1.509 0.715; O -0.390 1.134 1.635; O 1.189 1.476 -0.737; O 0.439 -1.114 -1.645; H -1.327 1.346 1.808; H 1.662 -1.762 1.146; H 2.084 1.550 -0.359; H -0.781 -2.055 1.433; H 1.096 -1.827 -1.538; H 2.002 -0.369 1.737; H -0.281 -1.460 -2.204; H 0.027 0.879 2.479; H -2.076 -1.297 0.944; H 0.834 2.379 -0.837; H -3.511 1.241 -0.377", "forms_compared_with_outer_waters": {"about": "Each is from its own search, and as DFT left it. Their free energies are by ωB97M-V and the learned potential's vibrations, and are unsure by about 10 kJ/mol. ", "forms": [{"form": "[Ru(NH₂OH)(H₂O)₅]³⁺", "spin": "doublet", "shape": "octahedral", "donors": {"amine N of NH₂OH": 1, "H₂O": 5}, "the_ligands'_movable_protons_are_on": {"O on N": 1}, "free_energy_kJ_per_mol": 0}, {"form": "[Ru(NH₂OH)(H₂O)₅]³⁺", "spin": "doublet", "shape": "octahedral", "donors": {"O on N of NH₂OH": 1, "H₂O": 5}, "the_ligands'_movable_protons_are_on": {"amine N": 1}, "free_energy_kJ_per_mol": 4}]}, "its_clusters_with_outer_waters": [{"hydrogen_bonds_given_to_the_outer_waters": 12, "hydrogen_bonds_taken_from_them": 3, "ωB97M-V_charge_on_them_e": 0.91, "B3LYP-D4_bonds_to_the_centre_Å": {"amine N of NH₂OH": [2.086], "H₂O": [2.03, 2.041, 2.044, 2.044, 2.147]}, "ωB97M-V_chemical_potential_less_that_with_no_outer_waters_kJ_per_mol": -89.7}], "the_first_cluster's_B3LYP-D4_atoms_Å": "Ru 0.000 0.000 0.000; N -1.685 0.838 -0.900; O -2.935 0.687 -0.239; H -1.803 0.449 -1.844; H -1.520 1.855 -1.006; O 1.815 -0.785 0.837; O -0.981 -1.580 0.848; O -0.168 1.116 1.687; O 1.057 1.528 -0.851; O 0.278 -1.147 -1.666; H -1.096 1.381 1.991; H 2.028 -1.670 0.454; H 1.953 1.670 -0.420; H -1.034 -1.636 1.849; H 0.909 -1.893 -1.499; H 1.744 -0.869 1.821; H -0.543 -1.525 -2.124; H 0.327 0.727 2.455; H -1.874 -1.814 0.479; H 0.557 2.395 -0.870; H -3.588 1.279 -0.732; O -1.914 -2.021 -2.761; H -1.853 -2.879 -3.209; H -2.510 -2.162 -1.988; O -2.601 1.762 2.279; H -2.886 1.163 3.013; H -2.923 1.356 1.444; O -4.612 2.260 -1.498; H -4.292 3.177 -1.509; H -4.727 2.027 -2.433; O -3.298 -2.003 -0.389; H -3.493 -1.041 -0.331; H -4.066 -2.473 -0.031; O -3.144 -0.033 4.262; H -4.038 -0.409 4.273; H -2.996 0.334 5.173; O 3.356 1.515 0.425; H 3.142 0.586 0.649; H 4.154 1.473 -0.124; O 1.164 -0.430 3.415; H 1.665 -0.250 4.224; H 0.383 -0.984 3.661; O -1.189 -1.733 3.477; H -1.934 -1.163 3.807; H -1.348 -2.623 3.826; O -2.707 0.975 6.751; H -1.910 0.610 7.169; H -2.564 1.935 6.750; O -1.680 4.304 1.542; H -1.023 4.607 2.187; H -2.045 3.474 1.921; O -0.638 3.539 -0.837; H -0.971 3.885 0.033; H -0.655 4.279 -1.461; O 2.067 -2.962 -0.755; H 2.903 -3.132 -1.217; H 1.733 -3.835 -0.492"}, {"species": "[Ru(NH₂OH)(H₂O)₅]²⁺", "spin": "singlet", "spins_tried": ["singlet"], "coordination_number": 6, "shape": "octahedral", "opposite_each_other": ["H₂O and H₂O", "H₂O and H₂O", "H₂O and amine N of NH₂OH"], "bonds_to_the_centre": [{"donor": "amine N of NH₂OH", "B3LYP-D4_lengths_Å": [2.054], "ωB97M-V_bond_orders": [0.47]}, {"donor": "H₂O", "B3LYP-D4_lengths_Å": [2.135, 2.135, 2.137, 2.139, 2.178], "ωB97M-V_bond_orders": [0.29, 0.3, 0.29, 0.29, 0.24]}], "ωB97M-V_charges_e": {"Ru": 0.9, "NH₂OH": 0.26, "H₂O, on average": 0.17}, "the_ligands'_movable_protons_are_on": {"O on N": 1}, "most_positive_proton": {"on": "O", "ωB97M-V_charge_e": 0.437, "B3LYP-D4_bond_length_Å": 0.972}, "ωB97M-V_levels_eV": {"highest filled": -8.407, "lowest empty": 0.385}, "ωB97M-V_dipole_D": 4.34, "ωB97M-V_SMD_solvation_energy_kJ_per_mol": -879.4, "B3LYP-D4_zero_point_energy_kJ_per_mol": 446.2, "symmetry_number": 4, "searched": {"relaxations by the learned potential": 528, "constitutions ranked by DFT": 33, "forms that DFT began to relax": 5}, "B3LYP-D4_harmonic_wavenumbers_cm⁻¹": "13 44 88 104 109 113 128 133 139 153 164 169 185 191 210 276 291 354 380 390 393 396 486 538 555 562 571 590 649 697 707 716 721 750 916 1254 1312 1393 1582 1592 1593 1595 1596 1600 3400 3471 3697 3706 3726 3731 3734 3739 3789 3797 3800 3803 3809", "B3LYP-D4_atoms_Å": "Ru 0.000 0.000 0.000; N -1.629 -1.245 -0.132; O -1.248 -2.625 -0.227; H -2.198 -1.036 -0.962; H -2.249 -1.165 0.684; O 0.642 -0.986 1.784; O 1.099 -1.333 -1.255; O -0.606 1.047 -1.760; O 1.747 1.293 0.146; O -1.051 1.389 1.241; H -2.061 -3.143 -0.371; H 0.653 -1.956 1.718; H 1.541 -0.740 2.061; H 0.733 -2.233 -1.191; H 2.040 -1.415 -1.027; H -0.507 0.521 -2.572; H -1.531 1.343 -1.760; H 1.979 1.728 -0.691; H 1.635 2.017 0.784; H -1.850 1.772 0.842; H -1.347 1.009 2.086", "its_clusters_with_outer_waters": [{"hydrogen_bonds_given_to_the_outer_waters": 9, "hydrogen_bonds_taken_from_them": 4, "ωB97M-V_charge_on_them_e": 0.52, "B3LYP-D4_bonds_to_the_centre_Å": {"amine N of NH₂OH": [2.061], "H₂O": [2.145, 2.148, 2.151, 2.157, 2.187]}, "ωB97M-V_chemical_potential_less_that_with_no_outer_waters_kJ_per_mol": -33.9}], "the_first_cluster's_B3LYP-D4_atoms_Å": "Ru 0.000 0.000 0.000; N -1.378 -1.152 -1.011; O -0.850 -2.410 -1.475; H -1.724 -0.661 -1.845; H -2.206 -1.373 -0.449; O -0.285 -1.067 1.839; O 1.586 -1.377 -0.448; O 0.246 1.114 -1.830; O 1.503 1.209 1.029; O -1.567 1.357 0.576; H -1.514 -2.786 -2.126; H -0.575 -2.003 1.686; H 0.533 -1.126 2.356; H 2.208 -1.080 -1.162; H 1.177 -2.188 -0.791; H 0.345 0.469 -2.577; H -0.585 1.623 -2.007; H 2.086 1.629 0.359; H 1.065 1.951 1.515; H -1.952 1.767 -0.238; H -2.316 0.880 1.039; O -4.527 -1.986 -1.711; H -5.439 -2.226 -1.937; H -3.958 -2.530 -2.305; O -2.215 2.201 -1.906; H -2.505 3.075 -2.205; H -2.789 1.529 -2.371; O 0.649 -0.952 -3.563; H 0.358 -1.633 -2.926; H 1.617 -0.876 -3.423; O -3.629 0.308 -3.157; H -3.021 -0.138 -3.787; H -3.997 -0.415 -2.604; O 3.170 -0.448 -2.448; H 4.080 -0.768 -2.545; H 3.234 0.489 -2.145; O -1.828 -1.038 -4.845; H -1.874 -0.977 -5.811; H -0.883 -0.920 -4.608; O 2.748 2.031 -1.333; H 3.045 2.908 -1.620; H 1.817 1.936 -1.645; O -2.630 -3.138 -3.310; H -2.383 -2.484 -4.011; H -2.599 -4.016 -3.719; O -1.236 -3.485 1.057; H -0.970 -3.403 0.115; H -0.900 -4.341 1.363; O -3.890 -2.474 0.971; H -3.038 -2.957 1.006; H -4.128 -2.404 0.018; O -0.145 2.992 2.253; H -0.808 2.545 1.674; H -0.116 3.912 1.949; O -3.480 0.057 1.866; H -3.638 -0.866 1.530; H -4.346 0.492 1.839"}], "run_times": ["a search by a learned potential (OrbMol-v2, with a cheap continuum), with single points by B3LYP-D4 in C-PCM water in PySCF, 4 runs (3 to 24 atoms): 18 to 380 s each on 8 vCPUs (AMD EPYC).", "relaxation of the likeliest forms by B3LYP-D4 in C-PCM water, in PySCF, 5 runs (21 to 24 atoms): 126 to 1,159 s each on 8 vCPUs (AMD EPYC).", "a search by a learned potential (OrbMol-v2, with a cheap continuum), with single points and forces by B3LYP-D4 in C-PCM water in PySCF, 4 runs (24 atoms): 449 to 645 s each on 8 vCPUs (AMD EPYC).", "relaxation of the likeliest forms by B3LYP-D4 in C-PCM water, in PySCF (3 atoms): 17 s on 4 vCPUs (AMD EPYC).", "vibrations by B3LYP-D4 in C-PCM water, in PySCF, 2 runs (2 to 3 atoms): 5 to 7 s each on 4 vCPUs (AMD EPYC).", "def2-TZVPD single points in PySCF, in four functionals in SMD water, and in ωB97M-V also in C-PCM and a vacuum, 13 runs (2 to 21 atoms): 5 to 850 s each on 4 vCPUs (AMD EPYC, Intel Xeon).", "vibrations by B3LYP-D4 in C-PCM water, in PySCF, 3 runs (21 atoms): 434 to 628 s each on 16 vCPUs (AMD EPYC, Intel Xeon).", "a search of outer waters by a learned potential (OrbMol-v2, with a cheap continuum), 3 runs (57 atoms): 685 to 1,134 s each on 32 vCPUs (AMD EPYC, Intel Xeon).", "relaxation with outer waters by B3LYP-D4 in C-PCM water, in PySCF, 3 runs (57 atoms): 696 to 1,562 s each on 16 vCPUs (AMD EPYC, Intel Xeon).", "def2-TZVPD single points in PySCF, in three functionals in SMD water, 3 runs (57 atoms): 1,160 to 2,075 s each on 16 vCPUs (AMD EPYC).", "vibrations with outer waters by B3LYP-D4 in C-PCM water, in PySCF, 6 runs (57 atoms): 1,455 to 2,756 s each on 32 vCPUs (AMD EPYC).", "relaxation by B3LYP-D4 in C-PCM water, in PySCF (2 atoms): 17 s on 4 vCPUs (AMD EPYC)."]}